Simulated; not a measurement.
{"formula": "KZn2TlSb2", "space_group": "P-3m1", "property": "electric field gradients and quadrupole couplings", "method": {"name": "r²SCAN+rVV10", "program": "dft", "known_error": "In our tests on 74 crystals, 83 quadrupole couplings of various elements lay typically 10% from the measured ones, and within 25% four times in five, though small ones can be far off."}, "notes": ["The gradients are for atoms at rest. Vzz is the tensor's principal value of largest size. A coupling is the size of eQVzz/h, for the isotope's tabulated quadrupole moment Q (Stone, IAEA, INDC(NDS)-0833, 2021).", "Spin–orbit coupling is left out, which can move the gradients at and beside Tl and Sb. In our tests it moved some heavy elements' by next to nothing, and Bi's in Bi₂Se₃ by over half.", "We haven't compared a gradient at Tl with measurement, so the known error doesn't cover it.", "The remaining notes are on the crystal's structure and ground state.", "Without spin–orbit coupling, a narrow gap in r²SCAN+rVV10 of a compound of Sb, Te, Hg or Tl can be too wide as well as too narrow.", "With spin–orbit coupling a gap in r²SCAN+rVV10 is usually too narrow, so it needn't be nearer the real one than the gap without."], "structure": {"cell": {"a": 4.497, "c": 10.15}, "sites": [["K", "1a", 0, 0, 0], ["Zn", "2d", "1/3", "2/3", 0.2638], ["Tl", "1b", 0, 0, 0.5], ["Sb", "2d", "1/3", "2/3", 0.7449]], "relaxed_in": "r²SCAN+rVV10", "starting_structure": "a calculated one from the Alexandria database"}, "values": {"sites": {"K": {"Vzz_1e21_V_per_m2": -0.67, "asymmetry": 0.0, "isotope": "39K", "quadrupole_coupling_size_MHz": 0.97, "highest_NQR_line_MHz": 0.485}, "Zn": {"Vzz_1e21_V_per_m2": 10.9, "asymmetry": 0.0, "isotope": "67Zn", "quadrupole_coupling_size_MHz": 32.0, "highest_NQR_line_MHz": 9.61}, "Tl": {"Vzz_1e21_V_per_m2": 0.85, "asymmetry": 0.0}, "Sb": {"Vzz_1e21_V_per_m2": -3.9, "asymmetry": 0.0, "Vzz_axis": "along c", "isotope": "121Sb", "quadrupole_coupling_size_MHz": 51.2, "highest_NQR_line_MHz": 15.3}}}, "ground_state": {"method": "r²SCAN+rVV10", "program": "dft", "energy_above_hull_meV_per_atom": 17, "magnetic_order": "none"}, "notes_on_the_results": {"notes": ["By Löwdin's projections, Sb's p orbital along the axis of Vzz holds 1.47 electrons, and the two across it 1.43 each on average. These counts move charge from anions to cations, so they compare only between sites with like neighbours, and to about 0.03 electron. In our tests an imbalance of under 0.2 electron followed the gradient poorly."]}, "run_times": {"this_property": ["r²SCAN+rVV10 single point with electric field gradients (6 atoms, 243 k-points): 9 s on 4 vCPUs (AMD EPYC).", "r²SCAN+rVV10 single point (6 atoms, 243 k-points): 14 s on 4 vCPUs (Intel Xeon).", "Together these used 92 vCPU-seconds."]}}